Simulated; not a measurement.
{"formula": "Ni2RhSn", "space_group": "C2/m", "property": "Bader charges", "method": {"name": "r²SCAN, with Bader's analysis of the density", "program": "our DFT code", "known_error": "In our tests on over 100 crystals, our DFT code's and VASP's mean charges of an element differed by 0.01 e in the median, and by about 0.3 e at most, in perchlorates, where our DFT code's match a calculation with all the electrons."}, "notes": ["Sites are numbered by element in the order of the structure's list, and are given only where an element's atoms differ by 0.05 e or more.", "A Bader charge is not an oxidation state: in a salt it's usually smaller, and in an alloy it also counts how the atoms share the space.", "Our own script averages the atoms' charges, and gives any maximum of the density on a bond between two like atoms of a non-metal or metalloid to those atoms.", "Electrons between the atoms, as in an electride, count as an atom's unless the density has a maximum there.", "The values leave out spin–orbit coupling.", "The remaining notes are on the crystal's structure and ground state.", "r²SCAN can give a metal moments that are too large, or that the real one lacks, and can choose the wrong order."], "structure": {"cell": {"a": 8.104, "b": 3.912, "c": 7.805, "beta": 118.68}, "sites": [["Ni", "2a", 0, 0, 0], ["Ni", "2c", 0, 0, 0.5], ["Ni", "4i", 0.2454, 0, 0.3778], ["Rh", "4i", 0.2543, 0, 0.8719], ["Sn", "4i", 0.4983, 0, 0.7368]], "relaxed_in": "r²SCAN", "starting_structure": "a calculated one from the Alexandria database"}, "values": {"mean_charges_e": {"Ni": -0.05, "Rh": -0.54, "Sn": 0.64}, "charges_of_unlike_sites_e": {"Ni1": 0.13, "Ni2": -0.06, "Ni3": -0.14}, "mean_basin_volumes_Å3": {"Ni": 11.7, "Rh": 16.0, "Sn": 14.9}}, "ground_state": {"method": "r²SCAN", "program": "our DFT code", "energy_above_hull_meV_per_atom": 57, "magnetic_order": "ferromagnetic"}, "run_times": {"this_property": ["Our DFT code, r²SCAN single point with Bader charges (8 atoms, 980 k-points, spin-polarised): 96 s on 16 vCPUs (Intel Xeon)."]}}